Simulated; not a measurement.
{"formula": "LiAc2MoO6", "space_group": "P2_1/c", "property": "electric field gradients and quadrupole couplings", "method": {"name": "r²SCAN+U (U = 2.7 eV on Mo)", "program": "dft", "known_error": "In our tests on 74 crystals, none a known magnet or with a U, 83 quadrupole couplings lay typically 10% from the measured ones, but small ones can be far off, and in four salts with nearly degenerate d orbitals Fe's Mössbauer splittings were mostly 1.6 to 3 times too large."}, "notes": ["The gradients are for atoms at rest. Vzz is the tensor's principal value of largest size. A coupling is the size of eQVzz/h, for the isotope's tabulated quadrupole moment Q (Stone, IAEA, INDC(NDS)-0833, 2021). A site's number counts its element's sites in the structure's order.", "We haven't compared a gradient at Ac with measurement, so the known error doesn't cover it.", "The gradients are those of the magnetic state, whose order, uneven filling of the orbitals or slight distortion can give a site a gradient or an asymmetry that the structure's symmetry forbids. Where it makes a site's atoms differ, the largest is given. An NQR line leaves out the hyperfine field of that order, which would split it.", "The values leave out spin–orbit coupling.", "The remaining notes are on the crystal's structure and ground state.", "The gap in r²SCAN+U may be too narrow, but a U on Mo or W can also open a gap in a crystal that is really a metal.", "r²SCAN+U can choose the wrong magnetic order, or give one to a crystal that really has none.", "A U can give moments to a compound with one d electron that really has none, as it does the metal SrVO₃, and VO₂, whose ions really pair."], "caution": "Some of these results are doubtful; see the notes after them.", "structure": {"cell": {"a": 5.724, "b": 5.634, "c": 9.977, "beta": 125.5}, "sites": [["Li", "2a", 0, 0, 0], ["Ac", "4e", 0.2504, 0.0293, 0.7466], ["Mo", "2d", 0.5, 0, 0.5], ["O", "4e", 0.1918, 0.0056, 0.2585], ["O", "4e", 0.2598, 0.71, 0.0348], ["O", "4e", 0.3303, 0.2329, 0.0351]], "relaxed_in": "r²SCAN+U (U = 2.7 eV on Mo)", "starting_structure": "a guess, made by putting other elements into another crystal's structure, and relaxing or resizing it with learned potentials"}, "values": {"sites": {"Li": {"Vzz_1e21_V_per_m2": -0.062, "asymmetry": 0.9, "Vzz_axis": "at 27° to its shortest bond (to O)", "isotope": "7Li", "quadrupole_coupling_size_MHz": 0.06, "highest_NQR_line_MHz": 0.034}, "Ac": {"Vzz_1e21_V_per_m2": -20.0, "asymmetry": 0.41}, "Mo": {"Vzz_1e21_V_per_m2": 9.97, "asymmetry": 0.96, "isotope": "95Mo", "quadrupole_coupling_size_MHz": 5.3, "highest_NQR_line_MHz": 1.41}, "O1": {"Vzz_1e21_V_per_m2": -1.82, "asymmetry": 0.43, "isotope": "17O", "quadrupole_coupling_size_MHz": 1.13, "highest_NQR_line_MHz": 0.328}, "O2": {"Vzz_1e21_V_per_m2": -1.31, "asymmetry": 0.83, "isotope": "17O", "quadrupole_coupling_size_MHz": 0.813, "highest_NQR_line_MHz": 0.221}, "O3": {"Vzz_1e21_V_per_m2": -0.82, "asymmetry": 0.81, "isotope": "17O", "quadrupole_coupling_size_MHz": 0.505, "highest_NQR_line_MHz": 0.138}}}, "ground_state": {"method": "r²SCAN+U", "program": "dft", "energy_above_hull_meV_per_atom": 0, "magnetic_order": "ferromagnetic"}, "notes_on_the_results": {"notes": ["Where the asymmetry is near 1, Vzz's sign and axis say little.", "The remaining notes are on the crystal's structure and ground state.", "The electrons with a U may settle in several states, and this is the lowest that a search found in this cell."]}, "run_times": {"this_property": ["r²SCAN+U single point with electric field gradients (20 atoms, 160 k-points, spin-polarised): 26 s on 16 vCPUs (AMD EPYC)."]}}